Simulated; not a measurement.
{"material": "Cmcm NbB(001) on C2/m CuAl(11-2)", "family": "joints between two conductors", "design": {"substrate": "CuAl", "film": "NbB", "fit": 1}, "method": "One abrupt interface between two stoichiometric slabs in vacuum, at 0 K, with the film strained to the substrate. Indices are on the axes of each space group's standard setting. Each crystal was relaxed beforehand in r²SCAN+rVV10 in VASP. The learned potential PET-MAD ranked its faces and endings, and with D3 chose the arrangement, and but for magnetic metals and some other magnets set the film's thinning and inner displacements and each slab's far face, which DFT holds as they are. r²SCAN+rVV10 in our DFT code (PAW, 480 eV, dipole correction) relaxed up to 6 Å on each side of the interface, and the same atoms of each slab alone, for up to three pairs of endings. The values are those of the pair with the highest work of separation less the cost of its two cuts, which is the potential's less what the bare slabs gain in DFT.", "check_against_measurements": {"summary": "The works were compared with published values for 30 pairs. The 6 pairs of solid elements, whose values rest on estimated surface energies, were 0.27 J/m² off (root mean square), but the 24 of a metal on a carbide, nitride or boride, mostly measured as liquid drops and then raised by 28% (the median by which the solid metals' calculated surface energies exceed their liquids' measured surface tensions), were 1.3 J/m² too high on average, and their differences hardly beat predicting none (1.15 against 1.26 J/m²). The work functions of 41 faces, nearly all of elements, were 0.31 eV off, and 0.11 eV too low on average. Works between other compounds, and the distance, are unchecked. About a fifth of the library was added after this comparison: most of its magnets, ordered alloys and semimetals, every crystal of over 24 atoms, and those with Pr, Nd or a noble gas.", "properties": {"work of separation": {"bar": "missed, with an error in a change of 1.18 J/m², against a bar of 0.45 and 1.44 for predicting no change", "least_change_taken_as_resolved": "1.45 J/m²"}, "contact potential": {"bar": "missed, with an error in a change of 0.41 eV, against a bar of 0.30 and 0.82 for predicting no change", "least_change_taken_as_resolved": "0.45 eV"}}}, "warnings": ["Nothing tests how far the two crystals would react in time, or whether this interface could be grown. Other faces, endings or oxygen contents can give very different values."], "caution": "Some of these results are doubtful; see the notes after them.", "substrate": {"formula": "CuAl", "space_group": "C2/m", "lattice_lengths_A": [11.932, 4.062, 6.834], "face": "(11-2)", "cells_in_the_ending": 1, "outer_planes_before_relaxing": "CuAl, CuAl₂ at 0.6 Å, CuAl at 0.9 Å, CuAl at 1.4 Å", "on_the_relaxed_bare_face": "each element's outermost atom lies at a depth of 0.0 Å for Cu and 0.3 Å for Al", "bare_work_function_eV": 4.41}, "film": {"formula": "NbB", "space_group": "Cmcm", "lattice_lengths_A": [3.292, 8.725, 3.164], "face": "(001)", "cells_in_the_ending": 1, "outer_planes_before_relaxing": "NbB, NbB at 1.6 Å", "on_the_relaxed_bare_face": "each element's outermost atom lies at a depth of 0.0 Å for Nb and 0.1 Å for B", "note": "The lattice lengths are the unstrained crystal's, and the bare levels the strained film's.", "bare_work_function_eV": 3.46}, "fit": "4 cells of NbB(001) on 1 of CuAl(11-2), with [100] along [1-10], in 53.8 Å² and 114 atoms; the film is strained by −2.2% and −4.3% in the plane and +1.7% along its normal", "values": {"work_of_separation_J_per_m2": 3.74, "shortest_distance_across_A": 2.16, "contact_potential_eV": -0.95}, "standard_errors": {"work_of_separation_J_per_m2": 0.02, "contact_potential_eV": 0.01, "shortest_distance_across_A": 0.02}, "definitions": {"work_of_separation_J_per_m2": "The energy to part the interface into two relaxed slabs, with the film still strained.", "shortest_distance_across_A": "The shortest distance between an atom of the substrate and one of the film.", "contact_potential_eV": "The film's work function less the substrate's, on the bare faces that join.", "standard_errors": "Rough allowances for tied endings, a field in a slab, charge in r²SCAN's bands or a semimetal's gap on the k-mesh. They aren't statistical, and leave out the method's own error."}, "search": ["the learned potential PET-MAD, with D3's dispersion, relaxed 48 placings of 3 pairs of endings, and has a work of separation of 4.32 J/m² for this one", "CuAl ends, before relaxing and in one cell of its face, in CuAl, CuAl₂ at 0.6 Å, CuAl at 0.9 Å, CuAl at 1.4 Å", "NbB ends, before relaxing and in one cell of its face, in NbB, NbB at 1.6 Å"], "other_endings": ["in the same DFT with CuAl ending in Cu, CuAl at 0.6 Å, CuAl₂ at 1.1 Å, CuAl at 1.5 Å, which ranks 0.03 J/m² behind: contact potential −0.93 eV and work of separation 3.71 J/m², with a bare work function of 4.39 eV for CuAl and B–Cu nearest across (its joined cell's furthest atom, of Cu, moved 2.24 Å; less sure, for a rearranged joined cell)", "in the same DFT with CuAl ending in Cu, Cu at 0.6 Å, CuAl at 1.1 Å, CuAl₂ at 1.7 Å, which ranks 0.31 J/m² behind: contact potential −0.79 eV and work of separation 3.58 J/m², with a bare work function of 4.25 eV for CuAl and B–Cu nearest across (its joined cell's furthest atom, of Al, moved 0.76 Å)", "another pair of endings ties with the first, in this ranking or in the potential's alone, so its values could have come first"], "bonding": "shortest distance across 2.16 Å (B–Al, the film's atom first); contacts within 1.17 times their covalent radii and 0.7 Å of both atoms' shortest: B–Al 14.9 per nm² at 2.16–2.37 Å, B–Cu 3.7 per nm² at 2.34–2.48 Å, Nb–Cu 16.7 per nm² at 2.70–3.25 Å, Nb–Al 22.3 per nm² at 2.72–3.05 Å", "structure": {"cell_A": [[6.302, 0.0, 0.0], [0.01, 8.536, 0.0], [0.0, 0.0, 38.4]], "symbols": "Cu Cu Al Al Cu Al Cu Al Al Cu Cu Cu Al Al Cu Al Cu Al Al Cu Cu Cu Al Al Cu Al Cu Al Al Cu Cu Cu Al Al Cu Al Cu Al Al Cu Cu Cu Al Al Cu Al Cu Al Al Cu Nb B Nb B Nb B Nb B Nb B Nb B Nb B Nb B Nb B Nb B Nb B Nb B Nb B Nb B Nb B Nb B Nb B Nb B Nb B Nb B Nb B Nb B Nb B Nb B Nb B Nb B Nb B Nb B Nb B Nb B Nb B Nb B", "substrate_atoms": 50, "positions_from_the_learned_potential_A": [[6.16, 2.55, 7.11], [1.83, 1.19, 7.5], [1.25, 7.32, 7.8], [1.92, 3.66, 7.65], [3.18, 5.83, 7.94], [3.72, 8.31, 7.85], [3.99, 2.22, 8.2], [5.21, 4.44, 8.21], [6.1, 0.8, 8.76], [5.33, 6.84, 8.79], [1.03, 5.38, 9.27], [3.11, 4.06, 9.86], [2.36, 1.54, 9.94], [3.08, 6.56, 10.27], [4.45, 0.14, 10.42], [4.91, 2.66, 10.52], [5.3, 5.14, 10.73], [0.38, 7.27, 10.82], [1.14, 3.75, 11.22], [0.33, 1.23, 11.3], [2.39, 8.36, 11.84], [4.42, 6.97, 12.36], [3.64, 4.46, 12.39], [4.41, 0.92, 12.78], [5.76, 3.05, 12.9], [6.2, 5.56, 13.07], [0.32, 8.07, 13.23], [1.67, 1.66, 13.35], [2.44, 6.65, 13.71], [1.64, 4.12, 13.75], [3.7, 2.72, 14.3], [5.76, 1.34, 14.79], [5.04, 7.34, 14.99], [5.73, 3.79, 15.4], [0.81, 5.9, 15.52], [1.34, 8.44, 15.43], [1.67, 2.6, 15.88], [3.12, 4.71, 15.58], [3.68, 1.21, 16.32], [3.05, 7.06, 16.23], [4.96, 5.62, 16.95], [0.56, 4.19, 17.62], [6.28, 1.26, 17.12], [0.27, 6.55, 18.58], [1.94, 8.49, 17.84], [1.76, 2.3, 18.72], [3.2, 4.05, 17.89], [3.18, 6.44, 18.68], [4.78, 2.35, 18.78], [4.7, 8.1, 17.91], [0.14, 6.56, 31.29], [0.13, 3.91, 31.17], [4.86, 4.73, 29.72], [4.86, 7.2, 29.67], [0.14, 6.49, 28.08], [0.13, 3.98, 28.07], [4.86, 4.72, 26.47], [4.86, 7.23, 26.47], [0.14, 6.49, 24.86], [0.13, 3.98, 24.87], [4.86, 4.72, 23.26], [4.86, 7.23, 23.26], [0.13, 6.48, 21.62], [0.12, 3.99, 21.66], [4.89, 4.72, 19.99], [4.86, 7.25, 20.07], [1.71, 2.29, 31.29], [1.71, 8.17, 31.17], [0.13, 0.46, 29.72], [0.13, 2.94, 29.67], [1.71, 2.22, 28.08], [1.71, 8.25, 28.07], [0.13, 0.45, 26.47], [0.13, 2.96, 26.47], [1.71, 2.22, 24.87], [1.71, 8.25, 24.86], [0.13, 0.45, 23.25], [0.13, 2.96, 23.28], [1.7, 2.21, 21.65], [1.7, 8.26, 21.64], [0.12, 0.44, 19.94], [0.13, 2.99, 20.14], [3.29, 6.56, 31.29], [3.28, 3.91, 31.17], [1.71, 4.73, 29.72], [1.71, 7.2, 29.67], [3.29, 6.49, 28.08], [3.28, 3.98, 28.07], [1.71, 4.72, 26.47], [1.71, 7.23, 26.47], [3.29, 6.49, 24.86], [3.28, 3.98, 24.87], [1.71, 4.72, 23.27], [1.71, 7.23, 23.26], [3.29, 6.48, 21.63], [3.3, 4.0, 21.66], [1.7, 4.7, 20.1], [1.7, 7.25, 20.12], [4.86, 2.29, 31.29], [4.86, 8.17, 31.17], [3.28, 0.46, 29.72], [3.28, 2.94, 29.67], [4.86, 2.22, 28.08], [4.86, 8.25, 28.07], [3.28, 0.45, 26.47], [3.28, 2.96, 26.47], [4.86, 2.22, 24.87], [4.86, 8.25, 24.86], [3.28, 0.44, 23.26], [3.28, 2.96, 23.27], [4.86, 2.21, 21.64], [4.87, 8.25, 21.64], [3.28, 0.44, 20.1], [3.28, 2.99, 20.16]], "relaxed_positions_A": [[6.16, 2.55, 7.11], [1.83, 1.19, 7.5], [1.25, 7.32, 7.8], [1.92, 3.66, 7.65], [3.18, 5.83, 7.94], [3.72, 8.31, 7.85], [3.99, 2.22, 8.2], [5.21, 4.44, 8.21], [6.1, 0.8, 8.76], [5.33, 6.84, 8.79], [1.03, 5.38, 9.27], [3.11, 4.06, 9.86], [2.36, 1.54, 9.94], [3.08, 6.56, 10.27], [4.45, 0.14, 10.42], [4.91, 2.66, 10.52], [5.3, 5.14, 10.73], [0.38, 7.27, 10.82], [1.14, 3.75, 11.22], [0.33, 1.23, 11.3], [2.39, 8.36, 11.84], [4.42, 6.97, 12.36], [3.64, 4.46, 12.39], [4.41, 0.92, 12.78], [5.76, 3.05, 12.9], [6.2, 5.56, 13.07], [0.32, 8.07, 13.23], [1.67, 1.66, 13.35], [2.46, 6.66, 13.76], [1.64, 4.12, 13.78], [3.7, 2.74, 14.31], [5.76, 1.34, 14.79], [5.05, 7.31, 15.0], [5.74, 3.8, 15.4], [0.82, 5.88, 15.6], [1.31, 8.41, 15.48], [1.68, 2.64, 15.92], [3.11, 4.71, 15.66], [3.66, 1.15, 16.27], [3.07, 7.1, 16.28], [4.96, 5.62, 16.97], [0.41, 4.04, 17.75], [6.28, 1.29, 17.13], [0.22, 6.49, 18.64], [1.88, 8.44, 17.95], [1.76, 2.25, 18.78], [3.18, 4.04, 18.0], [3.19, 6.42, 18.73], [4.74, 2.28, 18.81], [4.67, 8.18, 18.02], [0.12, 6.54, 31.38], [0.11, 3.88, 31.27], [4.84, 4.7, 29.81], [4.84, 7.18, 29.77], [0.12, 6.46, 28.18], [0.11, 3.96, 28.16], [4.84, 4.7, 26.56], [4.84, 7.2, 26.56], [0.12, 6.47, 24.94], [0.11, 3.96, 24.96], [4.84, 4.69, 23.33], [4.84, 7.2, 23.34], [0.11, 6.46, 21.71], [0.1, 3.95, 21.74], [4.87, 4.69, 20.08], [4.84, 7.22, 20.14], [1.69, 2.27, 31.38], [1.69, 8.15, 31.27], [0.11, 0.43, 29.81], [0.11, 2.91, 29.77], [1.69, 2.2, 28.18], [1.69, 8.23, 28.16], [0.11, 0.43, 26.56], [0.11, 2.93, 26.56], [1.69, 2.2, 24.95], [1.69, 8.23, 24.95], [0.11, 0.42, 23.33], [0.11, 2.93, 23.36], [1.68, 2.19, 21.73], [1.68, 8.23, 21.73], [0.11, 0.41, 20.05], [0.11, 2.95, 20.2], [3.27, 6.54, 31.38], [3.26, 3.88, 31.27], [1.69, 4.7, 29.81], [1.69, 7.18, 29.77], [3.27, 6.46, 28.18], [3.26, 3.96, 28.16], [1.69, 4.7, 26.56], [1.69, 7.2, 26.56], [3.27, 6.47, 24.94], [3.26, 3.96, 24.96], [1.69, 4.69, 23.34], [1.69, 7.2, 23.34], [3.27, 6.46, 21.71], [3.28, 3.97, 21.73], [1.67, 4.68, 20.17], [1.69, 7.2, 20.17], [4.84, 2.27, 31.38], [4.84, 8.15, 31.27], [3.26, 0.43, 29.81], [3.26, 2.91, 29.77], [4.84, 2.2, 28.18], [4.84, 8.23, 28.16], [3.26, 0.43, 26.56], [3.26, 2.93, 26.56], [4.84, 2.2, 24.94], [4.85, 8.23, 24.96], [3.26, 0.42, 23.34], [3.26, 2.94, 23.35], [4.84, 2.19, 21.72], [4.86, 8.22, 21.73], [3.25, 0.41, 20.2], [3.25, 2.96, 20.22]], "largest_force_eV_per_A": 0.051}, "notes_on_the_results": {"warnings": ["The joined cell has rearranged, moving an atom of Cu in CuAl by 2.0 Å, and another search could end elsewhere."]}, "run_times": ["structure search with the learned potential PET-MAD and D3 (114 atoms): 394 s on 16 vCPUs (AMD EPYC).", "r²SCAN+rVV10 relaxation of a slab in our DFT code, 7 runs (50 to 114 atoms): 60 to 291 s each on 16 vCPUs (AMD EPYC, Intel Xeon).", "r²SCAN+rVV10 single point of a slab in our DFT code, 7 runs (50 to 114 atoms): 61 to 359 s each on 16 vCPUs (AMD EPYC, Intel Xeon)."]}